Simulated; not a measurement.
{"formula": "In2WO6", "space_group": "P4_2/mnm", "property": "band gap", "method": {"name": "HSE06, without phonons or spin–orbit coupling, but for the values that name the coupling", "program": "dft", "known_error": "In our tests on 25 oxides of early transition metals to which it gave 2 to 4 eV, HSE06 missed the measured gap, mostly an edge of absorption, by 0.4 eV on average, and was usually too wide."}, "notes": ["The change that spin–orbit coupling makes to the gap is from HSE06 made self-consistent with it."], "values": {"band_gap_eV": 3.07, "gap_type": "direct", "valence_top_at": "Γ", "conduction_bottom_at": "Γ", "least_direct_gap_eV": 3.07, "band_gap_with_spin_orbit_eV": 3.06, "least_direct_gap_with_spin_orbit_eV": 3.06}, "structure": {"cell": {"a": 4.817, "c": 9.561}, "sites": [["In", "4e", 0, 0, 0.3355], ["W", "2a", 0, 0, 0], ["O", "4f", 0.2829, 0.2829, 0], ["O", "8j", 0.3117, 0.3117, 0.3504]], "relaxed_in": "r²SCAN", "starting_structure": "a calculated one from the Alexandria database"}, "ground_state": {"method": "r²SCAN", "program": "dft", "energy_above_hull_meV_per_atom": 23, "band_gap_eV": 2.04, "band_gap_with_spin_orbit_eV": 2.03, "magnetic_order": "none"}, "notes_on_the_results": {"notes": ["The remaining notes are on the crystal's structure and ground state.", "The crystal lies 23 meV per atom above another structure of this formula, one built by analogy with a form of Fe₂WO₆, in space group Pbcn."]}, "run_times": {"this_property": ["HSE06 single point with band energies (18 atoms, 75 k-points, bands at 1 k-point): 30 s on 16 vCPUs (AMD EPYC).", "HSE06 single point (18 atoms, 18 k-points): 8 s on 16 vCPUs (AMD EPYC).", "HSE06+SOC single point (18 atoms, 18 k-points): 48 s on 16 vCPUs (AMD EPYC).", "Together these used 23 vCPU-minutes."]}}